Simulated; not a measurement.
{"material": "amorphous Ti₆₉Ir₂₅Zr₆", "family": "amorphous metals", "design": {"base": "Ti", "second": "Ir", "second_percent": 25, "third": "Zr", "third_percent": 6, "fourth": null, "fourth_percent": 0}, "nominal_atomic_percent": {"Ir": 25.0, "Ti": 69.0, "Zr": 6.0}, "method": "One cell of this glass, which learned potentials quenched from the melt and DFT then relaxed. One cell's values scatter about the glass's. So fast a quench leaves more disorder than a real glass has, and the composition may really crystallise or unmix. VASP then calculated the cells in r²SCAN at one k-point, without spin. A cell counts as relaxed if no force is over 0.15 eV/Å. For the moduli, our DFT code relaxed the atoms of this cell further, to a tolerance of 0.01 eV/Å, in r²SCAN at one k-point, at VASP's volume and with spin treated as in VASP. No atom moved by more than 0.03 Å. Our DFT code then relaxed the atoms again under each of six strains, at ±1%. A cell gives no moduli if an atom then moves by over 0.15 Å. One k-point is coarse for a metal, so a finer mesh could move the moduli either way. The moduli are Voigt's averages, an upper bound. Neighbours are counted within the mean of their solid-angle shells, and their means are over the atoms. The mean bond length averages each kind of bond's median. The formation energy is from the elements' crystals and molecules, whose runs had their own cutoff and k-meshes, with no correction.", "check_against_measurements": {"summary": "Against measurements on amorphous metals, this method's mean error, and its root-mean-square error in a change, were: density 3% high and 9% (31 cases); Young's modulus 9% low and 17% (58 cases, and 2 with no value). Over amorphous materials of all sorts, they were 1% high and 2% for 50 bond lengths, and 1% high and 13% for 53 coordination numbers. No formation energy or thermal conductivity was compared. Magnetisations were compared almost only for alloys rich in Fe, Co and Ni. The spins start parallel, so a dilute alloy can keep a moment here and really be no ferromagnet, as Co₄₅Y₅₅ did, with 0.12 T. Moduli for which DFT relaxed the atoms under strain, as here, weren't compared with measurements. In those that were, a learned potential proposed how the atoms shift, which relaxes them less fully, and so gives stiffer values. So this record's method is probably further below measured moduli, on average, than that comparison shows.", "properties": {"density": {"bar": "missed, with an error in a change of 9%, against a bar of 5.5% and 80% for predicting no change", "least_change_taken_as_resolved": "10%"}, "Young's modulus": {"bar": "unchecked", "least_change_taken_as_resolved": "22%"}}}, "atoms_in_the_cell": {"Ir": 26, "Ti": 71, "Zr": 6}, "density_g_per_cm3": 8.63, "youngs_modulus_gpa": 98.584, "mean_coordination": 12.699, "mean_bond_length_angstrom": 2.89, "formation_energy_ev_per_atom": -0.472, "bulk_modulus_gpa": 146.898, "shear_modulus_gpa": 35.509, "failures": [], "structure_from_the_learned_potential": {"cubic_cell_side_angstrom": 11.994, "positions_angstrom": {"Ir": [[6.744, 5.071, 10.668], [4.63, 1.54, 9.118], [5.286, 6.558, 5.787], [1.918, 0.558, 5.363], [7.071, 7.471, 4.034], [8.991, 6.043, 2.0], [7.266, 8.627, 9.433], [11.205, 9.338, 3.519], [7.161, 2.455, 2.055], [4.653, 1.718, 1.239], [4.574, 1.464, 5.689], [10.709, 10.823, 8.705], [3.206, 5.374, 11.753], [10.336, 6.568, 6.822], [10.62, 7.782, 11.483], [11.155, 4.136, 8.929], [8.92, 0.64, 9.626], [7.005, 4.023, 8.211], [0.795, 4.622, 3.679], [2.996, 5.238, 7.461], [2.453, 9.749, 8.405], [0.971, 2.307, 10.419], [4.213, 8.171, 1.255], [5.021, 5.715, 3.143], [6.452, 11.79, 0.617], [1.409, 10.777, 0.216]], "Ti": [[11.071, 0.437, 1.749], [8.115, 7.151, 11.32], [3.837, 8.202, 3.935], [9.587, 7.333, 4.373], [11.196, 1.592, 8.687], [8.675, 1.237, 0.229], [8.781, 5.846, 8.835], [1.64, 9.871, 5.473], [0.38, 9.365, 10.159], [10.665, 5.24, 11.502], [1.714, 8.849, 2.159], [1.849, 11.988, 9.814], [10.903, 2.566, 11.749], [0.499, 4.904, 6.787], [11.817, 6.597, 9.323], [3.79, 11.665, 7.43], [6.197, 9.587, 2.944], [6.455, 11.796, 6.044], [6.305, 2.246, 11.014], [4.91, 9.261, 8.98], [3.218, 9.31, 11.192], [8.818, 3.146, 9.918], [8.975, 10.181, 11.202], [11.695, 2.241, 5.941], [5.276, 4.317, 0.886], [5.571, 9.2, 5.972], [7.586, 4.583, 3.389], [6.677, 11.498, 10.025], [3.289, 1.161, 3.258], [10.447, 3.819, 2.066], [3.134, 5.489, 4.859], [3.32, 2.724, 11.239], [2.769, 7.205, 9.35], [10.408, 4.645, 4.677], [4.994, 3.877, 6.681], [6.148, 0.444, 3.252], [11.21, 9.681, 1.023], [1.583, 4.723, 9.864], [11.205, 11.939, 11.086], [0.529, 2.093, 3.194], [7.319, 2.536, 5.481], [1.403, 11.273, 2.936], [8.56, 11.142, 1.872], [5.088, 3.281, 3.812], [0.964, 4.239, 0.739], [0.459, 8.319, 7.522], [3.244, 7.851, 6.703], [8.197, 4.095, 0.464], [3.999, 10.829, 1.704], [6.975, 1.527, 8.027], [5.724, 6.583, 8.237], [4.097, 10.901, 4.509], [4.249, 11.97, 11.098], [9.451, 0.565, 6.618], [2.475, 3.062, 5.177], [5.038, 7.041, 10.95], [1.739, 1.208, 0.791], [8.135, 10.548, 7.925], [7.6, 5.348, 6.087], [0.638, 11.59, 7.288], [2.864, 3.617, 2.336], [9.507, 3.47, 7.076], [6.458, 6.896, 1.5], [2.584, 6.314, 2.174], [9.836, 8.449, 9.031], [1.311, 7.138, 11.763], [8.709, 8.584, 1.781], [11.313, 11.717, 4.574], [6.282, 9.377, 11.991], [4.512, 4.385, 9.52], [10.615, 9.577, 6.294]], "Zr": [[2.248, 2.437, 7.943], [8.546, 10.341, 4.6], [0.748, 7.281, 4.741], [11.551, 6.693, 2.054], [9.305, 1.675, 3.73], [7.982, 7.998, 6.72]]}}, "structure_relaxed_by_dft": {"cubic_cell_side_angstrom": 11.983, "positions_angstrom": {"Ir": [[6.894, 5.103, 10.654], [4.623, 1.202, 9.097], [5.279, 6.593, 5.781], [1.847, 0.565, 5.365], [7.083, 7.501, 4.015], [8.919, 6.024, 2.104], [7.289, 8.634, 9.499], [11.149, 9.367, 3.51], [7.148, 2.389, 2.036], [4.601, 1.751, 1.275], [4.541, 1.486, 5.695], [10.641, 10.842, 8.768], [3.175, 5.491, 11.733], [10.378, 6.533, 6.77], [10.632, 7.67, 11.437], [11.167, 4.098, 8.804], [8.868, 0.712, 9.676], [7.032, 4.071, 8.14], [0.857, 4.6, 3.654], [3.027, 5.321, 7.401], [2.388, 9.701, 8.444], [0.831, 2.449, 10.44], [4.174, 8.102, 1.242], [5.056, 5.662, 3.153], [6.369, 11.787, 0.68], [1.376, 10.711, 0.159]], "Ti": [[10.978, 0.198, 1.778], [8.163, 7.191, 11.384], [3.925, 8.207, 3.814], [9.644, 7.447, 4.438], [11.165, 1.583, 8.658], [8.582, 1.179, 0.213], [8.767, 5.883, 8.781], [1.505, 9.909, 5.473], [0.45, 9.392, 10.028], [10.709, 5.101, 11.487], [1.608, 8.82, 2.184], [1.864, 0.18, 9.842], [10.859, 2.426, 11.902], [0.566, 4.873, 6.739], [11.703, 6.474, 9.317], [3.581, 11.577, 7.333], [6.237, 9.615, 3.004], [6.35, 11.779, 6.23], [6.221, 2.286, 11.009], [4.945, 9.374, 8.914], [3.226, 9.255, 11.211], [8.862, 3.196, 9.883], [8.935, 10.228, 11.235], [11.696, 2.257, 5.914], [5.228, 4.375, 0.781], [5.607, 9.227, 5.889], [7.563, 4.484, 3.407], [6.602, 11.535, 10.075], [3.242, 1.136, 3.269], [10.529, 3.869, 2.098], [3.135, 5.536, 4.805], [3.329, 2.752, 11.14], [3.014, 7.19, 9.295], [10.484, 4.716, 4.679], [5.023, 3.982, 6.53], [6.099, 0.413, 3.334], [11.222, 9.563, 0.895], [1.712, 4.779, 9.786], [11.253, 11.901, 11.059], [0.467, 2.039, 3.135], [7.268, 2.408, 5.469], [1.349, 11.247, 2.911], [8.445, 11.142, 1.911], [5.078, 3.207, 3.743], [1.001, 4.219, 0.632], [0.684, 8.003, 7.468], [3.373, 7.993, 6.67], [8.176, 4.095, 0.541], [3.975, 10.762, 1.73], [6.979, 1.624, 8.072], [5.758, 6.69, 8.228], [3.987, 10.874, 4.507], [4.166, 0.007, 11.221], [9.398, 0.579, 6.635], [2.444, 3.08, 5.168], [5.184, 6.969, 10.919], [1.684, 1.194, 0.754], [8.159, 10.555, 8.046], [7.589, 5.402, 5.999], [0.591, 11.522, 7.381], [2.848, 3.558, 2.266], [9.458, 3.475, 7.009], [6.453, 6.921, 1.525], [2.542, 6.293, 2.175], [9.854, 8.442, 9.052], [1.264, 7.165, 11.726], [8.797, 8.56, 1.908], [11.286, 11.688, 4.669], [6.249, 9.387, 0.031], [4.657, 4.407, 9.487], [10.658, 9.507, 6.339]], "Zr": [[2.345, 2.502, 7.943], [8.515, 10.422, 4.629], [0.744, 7.306, 4.701], [11.524, 6.664, 2.058], [9.327, 1.695, 3.698], [7.997, 8.065, 6.723]]}}, "run_times": ["tight r²SCAN relaxation in our DFT code, 6 runs (97 to 103 atoms): 45 to 103 s each on 16 vCPUs (AMD EPYC).", "r²SCAN relaxations in our DFT code at a strain of each sign, 28 runs (97 to 103 atoms): 95 to 331 s each on 16 vCPUs (AMD EPYC, Intel Xeon)."]}